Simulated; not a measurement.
{"formula": "Cs3ClF2", "space_group": "P-3m1", "property": "effective masses", "method": {"name": "r²SCAN+rVV10 without spin–orbit coupling or phonons, as the bare bands' conductivity masses, averaged over each edge's carriers at 300 K", "program": "The DFT code and BoltzTraP2 26.3.1", "known_error": "We have no test on bands as narrow as its holes', whose masses depend strongly on the functional, and whose real carriers often hop as small polarons, while in our tests the electrons' masses of 12 semiconductors were 8% off HSE06's."}, "notes": ["A carrier's mass is the harmonic mean over directions.", "The distance to the next band is the least at one k-point, among the states within 0.1 eV of the edge.", "Spin–orbit coupling splits a degenerate valence top, and can make the holes' density-of-states mass lighter.", "Values are capped at 50 mₑ. A heavier mass is only rough, and the interpolation's noise can make it far too light.", "The remaining notes are on the crystal's structure and ground state.", "The gap of a halide in r²SCAN+rVV10 is typically 25 to 35% too narrow, by our tests."], "structure": {"cell": {"a": 4.384, "c": 10.985}, "sites": [["Cs", "1a", 0, 0, 0], ["Cs", "2d", "1/3", "2/3", 0.2952], ["Cl", "1b", 0, 0, 0.5], ["F", "2d", "1/3", "2/3", 0.8523]], "relaxed_in": "r²SCAN+rVV10", "starting_structure": "a calculated one from the Open Quantum Materials Database"}, "values": {"electron_mass_mₑ": 0.47, "electron_masses_by_direction_mₑ": {"in the ab plane": 0.47, "along c": 0.48}, "electron_density_of_states_mass_mₑ": 0.53, "effective_density_of_conduction_states_at_300_K_per_cm3": 9.6e+18, "conduction_bottom_at": "Γ", "distance_to_the_next_conduction_band_eV": 0.76, "hole_mass_mₑ": 11, "hole_masses_by_direction_mₑ": {"in the ab plane": 7.5, "along c": "over 50"}, "hole_density_of_states_mass_mₑ": 15, "effective_density_of_valence_states_at_300_K_per_cm3": 1.5e+21, "valence_top_at": "Γ", "distance_to_the_next_valence_band_eV": 0.0}, "ground_state": {"method": "r²SCAN+rVV10", "program": "dft", "energy_above_hull_meV_per_atom": 32, "magnetic_order": "none"}, "notes_on_the_results": {"notes": ["Holes, whose edge lies at Γ: 7.53 mₑ in the ab plane and 690 along c, with a harmonic mean of 11.2. Their density-of-states mass, with all bands and valleys, is 15.1 mₑ. Two bands meet at the edge, to within 5 meV."]}, "run_times": {"this_property": ["r²SCAN+rVV10 single point with band energies (6 atoms, 81 k-points, bands at 50 k-points): 14 s on 4 vCPUs (Intel Xeon).", "r²SCAN+rVV10 single point with band energies, 4 runs (6 atoms, 81 k-points): from 5 s (bands at 144 k-points) to 11 s (bands at 171 k-points) on 16 vCPUs, summing to 30 s.", "BoltzTraP2, band interpolation and Boltzmann transport (6 atoms, 4 bands, 333 irreducible k-points): 5 s on 4 vCPUs (AMD EPYC).", "Together these used 9.3 vCPU-minutes."]}}